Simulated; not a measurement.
{"material": "amorphous SiO₂/largely crystalline HfO₂ with an oxide layer of Th, at 3.6×10¹⁴ cations/cm²", "family": "thinner and thicker dipole layers between amorphous silica and largely crystalline hafnia", "design": {"dopant": "Th", "codopant": null, "share": 50, "cations": 4}, "added_cations_1e14_per_cm2": {"Th": 3.63}, "method": "Learned potentials made this structure. NEP89 quenched the two films, and PET-MAD relaxed them, and then, with every mass set to 25 u, melted the middle of the stack at 5000 K, held it at 3200 K for 4.5 ps, cooled it to 1400 K in 9 ps and then to 100 K, and relaxed it. r²SCAN at 500 eV (PAW, Γ point, dipole correction) then relaxed it for up to 12 steps, towards 0.12 eV/Å. Atoms tagged 0 stayed where the potentials put them, and those tagged 2 moved as one body. The undoped stacks' and crystalline oxides' values were calculated beforehand in the DFT code, with the same PAW files. A threshold shift is the vacuum step of a blank, which is the same stack with a layer of HfO₂, less this stack's. The blank's layer has as many cations as this one. What HSE06 adds to the blank is taken from a blank with eight. No cell was tested for whether bonds still join the silica to the hafnia.", "check_against_measurements": "At this dose the method failed its check. With La, Al and Y, mean shifts from the blank were 0.165 V off, where predicting no shift gives 0.166, though the three came out in the measured order. From the stack with no layer, which wasn't the check's zero, they were 0.05 V off. The measured values were interpolated or scaled from other doses, and the other elements and quantities are unchecked at this one. No measured shift was compared for Th.", "limits": "There is no silicon channel, gate metal or fixed charge, and the layer was put at the interface by hand. The potentials have no explicit long-range electrostatics. PET-MAD's energies favour large dipoles more than r²SCAN's do, so it probably exaggerates differences between layers. The slab's free faces can set its gap. The melt's height is fixed by an assumed volume for each oxide, which the added thickness mostly repeats.", "note": "This is one small glass. Its step scatters from glass to glass by 0.6 to 1.2 V, depending on the layer, so only the mean of many is a prediction. A state's shares are as the DFT code divides it among the atoms, and another division would give other shares.", "zero_of_the_shifts": "The blank only adds HfO₂ to HfO₂, which should shift nothing, yet its vacuum step lies 0.21 ± 0.05 V from that of the stack with no layer, for an unknown cause. So the zero of these shifts is unsure by about that much, and those from the blank were mostly more negative than the measured ones.", "threshold_shift_of_all_cells_V": {"mean": -0.391, "standard_error": 0.071, "cells": 128, "mean_from_the_stack_with_no_layer": -0.178}, "r2SCAN": {"vacuum_step_hafnia_less_silica_eV": -0.817, "slab_gap_eV": 4.051, "highest_filled_state_shares": {"O": 0.95, "Si": 0.0, "Hf": 0.04, "Th": 0.01}, "lowest_empty_state_shares": {"O": 0.39, "Si": 0.0, "Hf": 0.6, "Th": 0.0}, "threshold_shift_V": -0.266, "largest_force_left_eV_per_angstrom": 1.825, "dopants": {"Th": {"effective_coordination_number": 5.58, "oxygen_bond_angstrom": 2.322, "share_of_its_oxygens_on_Si": 0.28, "share_of_its_oxygens_on_Hf": 0.78}}, "Si_O_Si_bridges": 44, "oxygens_on_one_Si": 8, "O_O_bonds": 0}, "structure_from_the_learned_potentials": {"cell_angstrom": [10.5, 10.5, 28.0], "elements": "O O Si Si Si Si O Si O O O Si O O O O O O O O Si Si Si Si O O O O O O O Si O O O O O O Si O Si O O O Si Si Si Si O O Si Si Si O O O Si O O O O O O Si Si Si O O O O O O Hf O O O Hf O Hf O O Hf Hf O Hf O O O O Hf O Hf Hf O O O O O O O O O O O O O O O O Hf O O Hf Hf O Hf O O O O Hf Hf Hf O Hf Hf Hf Hf O O O O O O Hf O O O O Hf Hf O O Hf O O Th O Th O O O Th Th O O", "tags": "010000111110011101010010010000100010011011011011111011111011000100110000112111222221222122211122112221212111111212222112121212211211222112112121111111111111", "positions_angstrom": [[1.488, 1.186, 6.928], [3.701, 1.268, 12.74], [5.208, 3.607, 6.272], [2.001, 6.512, 8.493], [0.108, 1.765, 7.622], [2.524, 10.424, 6.702], [3.59, 1.399, 9.926], [8.096, 1.626, 12.564], [3.01, 3.341, 11.406], [0.342, 9.819, 13.76], [7.489, 3.153, 12.467], [10.142, 4.735, 7.922], [2.964, 9.984, 8.221], [7.456, 9.044, 10.866], [5.008, 9.86, 10.307], [8.731, 1.563, 14.077], [0.076, 7.246, 5.128], [9.94, 9.862, 10.127], [6.92, 10.474, 6.14], [1.967, 8.493, 15.311], [5.449, 0.636, 6.474], [6.545, 5.991, 6.414], [3.912, 4.683, 11.357], [3.738, 6.014, 6.137], [5.057, 3.62, 7.888], [6.64, 3.958, 10.012], [7.717, 6.801, 5.658], [5.443, 2.107, 5.795], [2.614, 6.814, 5.304], [1.752, 9.341, 5.77], [2.127, 7.19, 9.942], [5.653, 4.68, 8.952], [9.348, 0.839, 7.113], [1.266, 7.563, 7.497], [5.563, 9.015, 12.729], [9.539, 5.99, 7.102], [3.376, 6.123, 7.722], [1.716, 8.034, 12.463], [9.269, 5.921, 10.488], [9.103, 8.836, 6.243], [1.044, 8.369, 13.96], [0.134, 1.75, 9.221], [10.342, 3.314, 7.142], [9.31, 1.473, 11.494], [6.889, 4.346, 11.575], [9.23, 7.217, 6.058], [2.919, 1.677, 11.397], [5.694, 8.173, 14.108], [4.39, 5.17, 9.879], [9.286, 4.754, 9.338], [10.484, 0.848, 10.572], [4.172, 0.146, 9.1], [1.695, 6.8, 11.448], [8.055, 5.523, 11.523], [9.11, 7.389, 9.807], [0.217, 5.96, 11.379], [8.622, 8.958, 9.766], [7.96, 9.428, 8.338], [1.456, 0.926, 11.234], [6.826, 0.696, 12.107], [6.523, 4.466, 5.846], [3.907, 4.44, 5.709], [3.986, 0.092, 5.955], [6.167, 9.821, 11.479], [1.427, 7.761, 5.88], [8.323, 10.082, 6.911], [5.364, 4.676, 12.168], [2.813, 5.728, 11.996], [5.176, 6.732, 5.947], [1.083, 5.178, 8.533], [6.45, 5.825, 8.064], [5.37, 0.556, 8.094], [7.344, 1.356, 18.755], [5.879, 2.578, 18.233], [7.396, 4.253, 21.049], [5.474, 3.92, 15.025], [9.328, 9.469, 17.511], [2.557, 4.534, 14.797], [7.397, 8.034, 22.428], [0.402, 6.787, 20.847], [3.897, 4.258, 21.059], [5.647, 5.369, 21.332], [3.895, 8.037, 22.434], [9.24, 0.308, 19.265], [5.647, 0.125, 21.341], [0.397, 4.258, 21.058], [9.146, 1.488, 22.821], [3.57, 8.501, 17.871], [2.146, 1.493, 22.828], [3.896, 2.789, 22.452], [5.647, 1.49, 22.819], [2.15, 9.704, 16.892], [7.363, 6.177, 18.634], [5.514, 0.21, 19.208], [2.147, 9.185, 22.865], [2.147, 3.937, 22.872], [4.032, 0.351, 17.061], [5.471, 9.125, 15.415], [9.143, 3.933, 22.87], [0.4, 9.512, 21.049], [3.889, 1.54, 20.865], [7.396, 10.223, 17.524], [2.145, 6.742, 22.812], [7.448, 5.303, 16.862], [7.395, 1.535, 20.863], [2.141, 5.89, 19.14], [6.2, 1.468, 15.49], [8.807, 7.557, 17.961], [3.644, 5.659, 16.993], [4.02, 6.694, 18.67], [9.195, 8.956, 15.687], [3.885, 6.788, 20.848], [0.341, 1.102, 14.675], [0.399, 8.035, 22.433], [5.649, 9.181, 22.86], [2.147, 0.131, 21.346], [7.397, 9.508, 21.042], [5.965, 7.645, 18.155], [0.433, 5.787, 16.864], [3.895, 9.512, 21.049], [0.307, 1.621, 18.668], [0.397, 2.788, 22.453], [4.055, 1.709, 18.586], [9.148, 6.738, 22.8], [0.272, 6.664, 18.633], [9.147, 5.369, 21.332], [2.146, 5.375, 21.337], [5.509, 9.423, 17.361], [8.743, 2.366, 17.726], [5.65, 3.935, 22.871], [9.191, 5.464, 19.276], [3.354, 2.856, 17.079], [5.645, 6.741, 22.799], [0.398, 1.54, 20.866], [7.397, 2.786, 22.449], [1.065, 3.372, 18.568], [0.846, 2.402, 13.29], [9.146, 9.178, 22.858], [8.976, 4.631, 14.565], [1.784, 4.2, 16.944], [9.148, 0.125, 21.342], [4.516, 7.062, 14.143], [7.395, 6.781, 20.845], [4.26, 5.431, 15.144], [0.184, 6.954, 14.134], [0.545, 3.107, 15.762], [4.183, 1.759, 14.933], [7.087, 7.375, 14.232], [7.579, 3.164, 15.798], [5.561, 5.429, 19.262], [2.208, 0.666, 15.334], [0.265, 0.431, 16.941], [8.788, 6.805, 15.465], [0.516, 4.435, 13.751], [2.12, 0.65, 18.979], [0.711, 8.578, 18.04]]}, "structure_after_r2SCAN": {"cell_angstrom": [10.5, 10.5, 28.0], "elements": "O O Si Si Si Si O Si O O O Si O O O O O O O O Si Si Si Si O O O O O O O Si O O O O O O Si O Si O O O Si Si Si Si O O Si Si Si O O O Si O O O O O O Si Si Si O O O O O O Hf O O O Hf O Hf O O Hf Hf O Hf O O O O Hf O Hf Hf O O O O O O O O O O O O O O O O Hf O O Hf Hf O Hf O O O O Hf Hf Hf O Hf Hf Hf Hf O O O O O O Hf O O O O Hf Hf O O Hf O O Th O Th O O O Th Th O O", "tags": "010000111110011101010010010000100010011011011011111011111011000100110000112111222221222122211122112221212111111212222112121212211211222112112121111111111111", "positions_angstrom": [[1.488, 1.186, 6.928], [3.566, 1.197, 12.684], [5.208, 3.607, 6.272], [2.001, 6.512, 8.493], [0.108, 1.765, 7.622], [2.524, 10.424, 6.702], [3.564, 1.385, 9.913], [7.874, 1.525, 12.429], [2.986, 3.332, 11.348], [-0.084, 9.872, 13.457], [7.302, 3.067, 12.374], [10.142, 4.735, 7.922], [2.964, 9.984, 8.221], [7.424, 8.996, 10.844], [4.938, 9.752, 10.246], [8.364, 1.433, 13.98], [0.076, 7.246, 5.128], [9.935, 9.807, 10.099], [6.92, 10.474, 6.14], [1.359, 8.501, 15.138], [5.449, 0.636, 6.474], [6.545, 5.991, 6.414], [3.838, 4.698, 11.289], [3.738, 6.014, 6.137], [5.057, 3.62, 7.888], [6.606, 3.909, 9.994], [7.717, 6.801, 5.658], [5.443, 2.107, 5.795], [2.614, 6.814, 5.304], [1.752, 9.341, 5.77], [2.084, 7.236, 9.914], [5.653, 4.68, 8.952], [9.348, 0.839, 7.113], [1.266, 7.563, 7.497], [5.48, 8.694, 12.576], [9.539, 5.99, 7.102], [3.376, 6.123, 7.722], [1.434, 8.016, 12.377], [9.2, 5.892, 10.437], [9.103, 8.836, 6.243], [0.556, 8.409, 13.741], [0.071, 1.746, 9.217], [10.342, 3.314, 7.142], [9.074, 1.363, 11.359], [6.797, 4.342, 11.544], [9.23, 7.217, 6.058], [2.839, 1.676, 11.349], [4.977, 8.097, 14.029], [4.376, 5.184, 9.84], [9.24, 4.719, 9.302], [10.386, 0.821, 10.55], [4.172, 0.146, 9.1], [1.588, 6.791, 11.381], [7.984, 5.496, 11.485], [9.049, 7.35, 9.756], [0.15, 5.901, 11.28], [8.602, 8.928, 9.753], [7.96, 9.428, 8.338], [1.352, 0.969, 11.219], [6.587, 0.584, 12.07], [6.523, 4.466, 5.846], [3.907, 4.44, 5.709], [3.986, 0.092, 5.955], [6.061, 9.663, 11.426], [1.427, 7.761, 5.88], [8.323, 10.082, 6.911], [5.289, 4.75, 12.126], [2.722, 5.732, 11.881], [5.176, 6.732, 5.947], [1.083, 5.178, 8.533], [6.45, 5.825, 8.064], [5.37, 0.556, 8.094], [6.664, 1.303, 18.251], [5.143, 2.589, 18.701], [6.783, 4.078, 20.662], [5.196, 3.619, 14.698], [8.788, 9.376, 17.175], [2.357, 4.498, 14.58], [6.784, 7.859, 22.041], [-0.212, 6.612, 20.459], [3.284, 4.084, 20.671], [5.034, 5.195, 20.945], [3.282, 7.862, 22.046], [8.646, 0.212, 18.872], [5.034, -0.049, 20.953], [-0.216, 4.083, 20.671], [8.533, 1.313, 22.433], [3.015, 8.411, 17.586], [1.533, 1.318, 22.441], [3.283, 2.614, 22.065], [5.034, 1.315, 22.431], [1.616, 9.686, 16.727], [6.795, 6.066, 18.293], [4.903, 0.062, 18.831], [1.534, 9.01, 22.478], [1.534, 3.763, 22.484], [3.46, 0.272, 16.864], [4.841, 9.4, 15.048], [8.53, 3.758, 22.483], [-0.214, 9.337, 20.661], [3.276, 1.365, 20.478], [6.85, 9.895, 17.35], [1.532, 6.568, 22.424], [6.964, 5.144, 16.545], [6.782, 1.36, 20.476], [1.584, 5.668, 18.643], [5.965, 1.558, 16.4], [8.278, 7.421, 17.558], [3.349, 5.538, 16.656], [3.491, 6.605, 18.33], [8.546, 8.906, 15.324], [3.272, 6.613, 20.46], [0.022, 1.138, 14.432], [-0.214, 7.86, 22.046], [5.036, 9.006, 22.473], [1.534, -0.044, 20.958], [6.784, 9.333, 20.654], [5.384, 7.477, 17.708], [-0.003, 5.656, 16.474], [3.282, 9.337, 20.661], [-0.289, 1.574, 18.333], [-0.217, 2.613, 22.065], [3.399, 1.664, 18.386], [8.535, 6.563, 22.413], [-0.298, 6.543, 18.235], [8.534, 5.194, 20.945], [1.533, 5.2, 20.95], [4.952, 9.333, 17.126], [8.308, 2.417, 17.581], [5.037, 3.76, 22.484], [8.63, 5.328, 18.881], [3.091, 2.796, 16.666], [5.032, 6.566, 22.411], [-0.215, 1.365, 20.478], [6.784, 2.611, 22.061], [1.108, 3.023, 18.361], [0.358, 2.526, 13.073], [8.532, 9.004, 22.471], [8.615, 4.653, 14.326], [1.559, 4.192, 16.796], [8.535, -0.05, 20.954], [3.656, 7.149, 14.024], [6.782, 6.607, 20.457], [4.125, 5.335, 14.857], [-0.388, 7.048, 13.819], [0.205, 3.083, 15.618], [3.975, 1.51, 14.919], [6.03, 6.931, 14.569], [7.37, 3.144, 15.55], [5.006, 5.338, 18.902], [1.846, 0.654, 15.087], [-0.297, 0.388, 16.586], [8.236, 6.774, 15.156], [0.275, 4.545, 13.729], [1.46, 0.364, 18.65], [0.126, 8.461, 17.732]]}, "run_times": ["melt and quench of 2 cells with the learned potential PET-MAD, 64 runs (156 atoms): 2,173 to 4,870 s each on 4 vCPUs (AMD EPYC, Intel Xeon).", "r²SCAN relaxation, 128 runs (156 atoms): 116 to 802 s each on 16 vCPUs (AMD EPYC, Intel Xeon).", "HSE06 single point, 4 runs (156 atoms): 356 to 681 s each on 16 vCPUs (AMD EPYC, Intel Xeon)."]}